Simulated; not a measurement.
{"formula": "Pu3SeBr7", "space_group": "P3m1", "property": "relaxed structure and formation energy", "method": {"name": "r²SCAN+rVV10", "program": "dft", "known_error": "On compounds of Pa to Cm in our tests, with or without rVV10, it missed over 50 measured formation enthalpies by 0.07 to 0.08 eV per atom and 147 volumes by 2.2% on average."}, "notes": ["A learned potential took the relaxation's first steps, and DFT finished it. No distortion of lower symmetry was looked for, except any that an order of spins or orbitals brings, so the crystal may be unstable against one.", "The values with spin–orbit coupling rest on a further run, with no atom moved and the spins started along c. All the others leave it out. With Pa to Cm we haven't tested the coupling's effect on the formation energy against measurement, and it can differ much between functionals and between programs.", "The hull is built from a list of measured and predicted phases of these elements, in the same method. Most of those were relaxed by a learned potential and then loosely by DFT, which in a few left the potential's cell as it was.", "In our tests the cohesive energies of Th to Cm missed by up to 1 eV per atom.", "The density takes Pu's mass number as 244.", "A label such as Br1 counts that element's sites, in the structure's order.", "Our list of phases has no other structure of this formula, so none was compared.", "A partly filled 5f shell has several states in r²SCAN, and a calculation can end in one that is up to 0.1 eV per atom above the lowest, with another gap and another ranking of the magnetic orders.", "The moments on plutonium are the spins alone, without the orbital moment, which opposes the spin and is usually as large or larger. The real moments on plutonium, and their order, may be quite different, or they may vanish. With five 5f electrons plutonium's real moment is about 1 μB at most, and with six it is zero, so a larger spin here doesn't mean a larger real moment.", "Plutonium has no stable isotope, so this crystal is radioactive.", "With spin–orbit coupling a gap in r²SCAN+rVV10 is usually too narrow, so it needn't be nearer the real one than the gap without.", "r²SCAN+rVV10 can choose the wrong magnetic order, or give one to a crystal that really has none."], "caution": "Some of these results are doubtful; see the notes after them.", "values": {"formation_energy_eV_per_atom": -1.859, "energy_above_hull_meV_per_atom": 75, "cohesive_energy_eV_per_atom": 4.06, "band_gap_eV": 0.89, "gap_is_direct": false, "least_direct_gap_eV": 0.91, "density_g_per_cm3": 5.81, "volume_Å3_per_atom": 35.58, "magnetic_order": "ferromagnetic", "kind_of_order_is_decided_in_this_method": false, "net_moment_μB_per_formula_unit": 15.0, "formation_energy_with_spin_orbit_eV_per_atom": -1.83, "band_gap_with_spin_orbit_eV": 0.76, "dimensions_of_bonding": 2, "is_polar": true, "nearest_neighbours_Å": {"Pu–Se": 2.82, "Pu–Br": 2.87}, "neighbours": {"Pu": "1 Se at 2.82 Å and 5 Br (2 at 2.87, 2 at 2.88 and 1 at 3.01 Å) [PuSeBr₅ octahedron, angles 84 to 96°]", "Se": "3 Pu at 2.82 Å", "Br1": "3 Pu at 3.01 Å", "Br2": "2 Pu at 2.88 Å (99° apart)", "Br3": "2 Pu at 2.87 Å (92° apart)"}, "lowest_mixture_of_other_formulas": [{"formula": "PuBr3", "space_group": "C2/m", "share_of_atoms": 0.849, "formation_energy_eV_per_atom": -1.936, "structure_is_from": "the Materials Project"}, {"formula": "Pu2Se3", "space_group": "Pnma", "share_of_atoms": 0.151, "formation_energy_eV_per_atom": -1.929, "structure_is_from": "the Materials Project"}], "energy_above_that_mixture_meV_per_atom": 75}, "structure": {"cell": {"a": 8.504, "c": 6.249}, "sites": [["Pu", "3d", 0.1621, 0.8379, 0], ["Se", "1a", 0, 0, 0.2402], ["Br", "1b", "1/3", "2/3", 0.7383], ["Br", "3d", 0.4933, 0.5067, 0.2445], ["Br", "3d", 0.8378, 0.1622, 0.7442]], "relaxed_in": "r²SCAN+rVV10", "before_relaxation": {"source": "a calculated one from the Alexandria database", "space_group": "P3m1", "cell": {"a": 8.53, "c": 6.818}, "sites": [["Pu", "3d", 0.1628, 0.8372, 0], ["Se", "1a", 0, 0, 0.2159], ["Br", "1b", "1/3", "2/3", 0.7592], ["Br", "3d", 0.4925, 0.5075, 0.2248], ["Br", "3d", 0.8388, 0.1612, 0.7668]]}}, "notes_on_the_results": {"notes": ["Through its 1 Se and 5 Br, Pu shares edges with 4 Pu.", "The strongest bonds, judged by their lengths, form layers, and the shortest contact between those is Br–Br at 3.88 Å.", "The formation energy is relative to distorted δ-Pu (not its usual form, antiferromagnetic in r²SCAN+rVV10, unlike the real metal), trigonal Se and solid Br₂.", "The magnetic order is undecided, since the lowest states are too close to rank with confidence.", "The band gap is indirect, from A to H. Both edges of the gap belong to the majority spin. The least direct gap within one spin lies at H. r²SCAN puts the filled 5f levels of plutonium too high and the empty ones too low, so the real gap may be much wider than r²SCAN's, as it was by 1.5 to 2 eV in our tests of three dioxides."]}, "run_times": {"relaxation_and_ground_state": ["The learned potential PET-OMat, first guess at the structure, which DFT may not use (11 atoms): 8 s on 4 vCPUs (Intel Xeon).", "r²SCAN+rVV10 single point, 6 runs (11 atoms, spin-polarised): from 80 s (36 k-points, light settings) to 2.8 min (36 k-points) on 4 vCPUs (Intel Xeon), summing to 11 min.", "r²SCAN+rVV10 single point, 11 runs (spin-polarised): from 40 s (22 atoms, 36 k-points, light settings) to 1.8 min (22 atoms, 24 k-points, light settings) on 16 vCPUs, summing to 14 min.", "r²SCAN+rVV10 relaxation, 4 runs (spin-polarised): from 56 s (11 atoms, 60 k-points, 2 steps) to 8.4 min (11 atoms, 60 k-points, 11 steps) on 16 vCPUs, summing to 13 min.", "r²SCAN+rVV10 single point with band energies, 3 runs (11 atoms, spin-polarised): from 55 s (36 k-points, bands at 14 k-points) to 2.1 min (150 k-points, bands at 24 k-points) on 16 vCPUs, summing to 4.3 min.", "r²SCAN+rVV10+SOC single point with band energies, 2 runs (11 atoms, 36 k-points): 5.3 min (bands at 14 k-points) and 13 min (with a search for the band edges over many further k-points) on 16 vCPUs (Intel Xeon).", "Together these used 14 vCPU-hours."]}}